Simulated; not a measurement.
{"formula": "Ba2Sr2Ca5", "space_group": "C2/m", "property": "a calculation that gave no result", "of": {"calculation": "the analysis of the Fermi level", "settings": {"has_empty_d": true}}, "method": {"name": "the analysis of the Fermi level, for the crystal as relaxed in r²SCAN", "program": "dft"}, "caution": "The crystal's structure or ground state is in some doubt; see the notes after the results.", "structure": {"cell": {"a": 19.775, "b": 3.98, "c": 11.93, "beta": 101.67}, "sites": [["Ba", "4i", 0.1684, 0, 0.8819], ["Sr", "4i", 0.4905, 0, 0.6733], ["Ca", "2a", 0, 0, 0], ["Ca", "4i", 0.1702, 0, 0.5531], ["Ca", "4i", 0.1734, 0, 0.2344]], "relaxed_in": "r²SCAN", "starting_structure": "a calculated one from the Alexandria database"}, "ground_state": {"method": "r²SCAN", "program": "dft", "energy_above_hull_meV_per_atom": 72, "magnetic_order": "antiferromagnetic"}, "notes_on_the_results": {"notes": ["The DFT code has no result, since this run didn't finish.", "The remaining notes are on the crystal's structure and ground state.", "DFT often gives a metal weak moments that the real one lacks, so this one's may not be real."]}, "run_times": {"this_calculation": ["r²SCAN single point with density of states, 2 runs (18 atoms, 9×9×9 k-mesh, 17×17×17 k-mesh for the density of states, spin-polarised): 64 to 76 min each on 32 vCPUs (AMD EPYC).", "r²SCAN single point with density of states, out of memory (18 atoms, 14×14×14 k-mesh, 17×17×17 k-mesh for the density of states, spin-polarised): 54 s on 32 vCPUs (Intel Xeon).", "Together these used 75 vCPU-hours."]}}